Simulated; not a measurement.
{"formula": "YGeBi", "space_group": "Cmcm", "property": "relaxed structure and formation energy", "method": {"name": "r²SCAN+rVV10", "program": "our DFT code"}, "notes": ["A learned potential took the relaxation's first steps, and DFT finished it. No distortion of lower symmetry was looked for, except any that an order of spins or orbitals brings, so the crystal may be unstable against one.", "The values with spin–orbit coupling rest on a further run, with no atom moved. All the others leave it out. In our tests on six compounds, our DFT code and VASP differed by 0.01 eV per atom on average in the coupling's effect on the formation energy.", "The hull is built from a list of measured and predicted phases of these elements, in the same method. Most of those were relaxed by a learned potential and then loosely by DFT, which in a few left the potential's cell as it was.", "In our tests the cohesive energies of 22 transition metals missed by 0.4 eV per atom on average, and a compound carries its elements' errors in proportion.", "Without spin–orbit coupling, which lowers free atoms of Tl, Pb, Bi and Po, the cohesive energy is too high.", "The states at the Fermi level are averaged over about 0.1 eV.", "Our list of phases has no other structure of this formula, so none was compared."], "values": {"formation_energy_eV_per_atom": -0.679, "energy_above_hull_meV_per_atom": 82, "cohesive_energy_eV_per_atom": 4.33, "band_gap_eV": 0.0, "states_at_fermi_level_per_eV_per_atom": 0.31, "unenhanced_sommerfeld_coefficient_mJ_per_K2_per_mol_of_atoms": 0.73, "density_g_per_cm3": 8.11, "volume_Å3_per_atom": 25.3, "magnetic_order": "none", "formation_energy_with_spin_orbit_eV_per_atom": -0.667, "band_gap_with_spin_orbit_eV": 0.0, "states_at_fermi_level_with_spin_orbit_per_eV_per_atom": 0.32, "dimensions_of_bonding": 3, "is_polar": false, "nearest_neighbours_Å": {"Ge–Ge": 2.63, "Bi–Bi": 3.04, "Y–Ge": 3.13}, "neighbours": {"Y": "6 Ge (4 at 3.13 and 2 at 3.25 Å), 4 Bi (2 at 3.34 and 2 at 3.35 Å) and 2 Y at 3.75 Å", "Ge": "2 Ge at 2.63 Å (104° apart) and 6 Y (4 at 3.13 and 2 at 3.25 Å)", "Bi": "4 Bi at 3.04 Å and 4 Y (2 at 3.34 and 2 at 3.35 Å)"}, "shortest_distances_of_other_pairs_Å": {"Ge–Bi": 3.86}, "lowest_mixture_of_other_formulas": [{"formula": "YBi", "space_group": "Fm-3m", "share_of_atoms": 0.667, "formation_energy_eV_per_atom": -1.141, "structure_is_from": "the Materials Project"}, {"formula": "Ge", "share_of_atoms": 0.333}], "energy_above_that_mixture_meV_per_atom": 82}, "structure": {"cell": {"a": 4.438, "b": 16.52, "c": 4.141}, "sites": [["Y", "4c", 0, 0.0947, 0.25], ["Ge", "4c", 0, 0.4507, 0.25], ["Bi", "4c", 0, 0.7465, 0.25]], "relaxed_in": "r²SCAN+rVV10", "before_relaxation": {"source": "a calculated one from the Alexandria database", "space_group": "Cmcm", "cell": {"a": 4.505, "b": 16.455, "c": 4.198}, "sites": [["Y", "4c", 0, 0.0934, 0.25], ["Ge", "4c", 0, 0.4486, 0.25], ["Bi", "4c", 0, 0.7474, 0.25]]}}, "notes_on_the_results": {"notes": ["The formation energy is relative to hcp Y (ferromagnetic in r²SCAN+rVV10, unlike the real metal; the moments lower that metal by about 40 meV per Y atom), diamond Ge and rhombohedral Bi.", "No lower state came from starting with parallel spins."], "on_the_method": {"known_error": "On compounds with a large volume per atom in our tests, it missed measured formation enthalpies by 0.06 eV per atom and volumes by 1.7% on average. Its competing phases and elements may have used any of our builds. Put on one zero, their energies agreed within 0.13 meV per atom in nine of ten, but about one magnetic run in fifty ended in another state."}}, "run_times": {"relaxation_and_ground_state": ["The learned potential PET-MAD, first guess at the structure, which DFT may not use (6 atoms): 13 s on 4 vCPUs (AMD EPYC).", "Our DFT code, r²SCAN+rVV10 single point, 5 runs (6 atoms): from 10 s (280 k-points, light settings) to 17 s (280 k-points, spin-polarised, light settings) on 4 vCPUs (AMD EPYC), summing to 69 s.", "Our DFT code, r²SCAN+rVV10 relaxation, 2 runs (6 atoms): 9 s (280 k-points, 6 steps) and 15 s (576 k-points, 5 steps) on 16 vCPUs (AMD EPYC).", "Our DFT code, r²SCAN+rVV10 single point with band energies (6 atoms, 320 k-points, bands at 262 k-points): 8 s on 16 vCPUs (AMD EPYC).", "Our DFT code, r²SCAN+rVV10 single point with density of states (6 atoms, 189 k-points, 1,512-point k-mesh for the density of states): 7 s on 16 vCPUs (AMD EPYC).", "Our DFT code, r²SCAN+rVV10+SOC single point with density of states (6 atoms, 189 k-points, 1,512-point k-mesh for the density of states): 20 s on 16 vCPUs (AMD EPYC).", "Together these used 21 vCPU-minutes."]}}